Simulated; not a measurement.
{"formula": "Ti3Pt", "space_group": "Pm-3n", "property": "phonon-limited electrical resistivity", "method": {"name": "An attempt at harmonic phonons and their coupling to each spin's electrons by linear response in PBEsol, without spin–orbit coupling", "program": "dft", "known_error": "It leaves out magnons and disorder of the spins, and in our tests it gave 0.24 to 0.79 times the measured resistivities of seven magnets that are ordered at 300 K, and Fe's current a polarisation of 21%, against 77% measured in a film (arXiv:2412.20531)."}, "notes": ["It's in PBEsol since the DFT code's linear response in r²SCAN doesn't take magnets."], "caution": "The crystal's structure or ground state is in some doubt; see the notes after the results.", "values": {"resistivity_300K_microohm_cm": null}, "structure": {"cell": {"a": 5.034}, "sites": [["Ti", "6c", 0.25, 0, 0.5], ["Pt", "2a", 0, 0, 0]], "relaxed_in": "r²SCAN", "starting_structure": "a measured one from the Crystallography Open Database"}, "ground_state": {"method": "r²SCAN", "program": "dft", "energy_above_hull_meV_per_atom": 0, "magnetic_order": "ferrimagnetic", "kind_of_order_is_decided_in_this_method": false}, "notes_on_the_results": {"notes": ["No value is given. PBEsol loses its moments, so the response would be of another state than the ground state's. Either state may be the real one.", "The remaining notes are on the crystal's structure and ground state.", "The magnetic order is undecided, since the lowest states are too close to rank with confidence. DFT often gives a metal weak moments that the real one lacks, so this one's may not be real."]}, "run_times": {"this_property": ["PBEsol single point, 3 runs (8 atoms): from 9 s (686 k-points) to 20 s (686 k-points, spin-polarised) on 4 vCPUs (AMD EPYC), summing to 39 s.", "PBEsol relaxation (8 atoms, 500 k-points, 5 steps): 12 s on 4 vCPUs (AMD EPYC).", "Together these used 3.4 vCPU-minutes."]}}